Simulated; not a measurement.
{"formula": "Na2LiPbBr5", "space_group": "Cmc2_1", "property": "Bader charges", "method": {"name": "r²SCAN+rVV10, with Bader's analysis of the density", "program": "our DFT code", "known_error": "In our tests on over 100 crystals, our DFT code's and VASP's mean charges of an element differed by 0.01 e in the median, and by about 0.3 e at most, in perchlorates, where our DFT code's match a calculation with all the electrons."}, "notes": ["Sites are numbered by element in the order of the structure's list, and are given only where an element's atoms differ by 0.05 e or more.", "A Bader charge is not an oxidation state: in a salt it's usually smaller, and in an alloy it also counts how the atoms share the space.", "Our own script averages the atoms' charges, and gives any maximum of the density on a bond between two like atoms of a non-metal or metalloid to those atoms.", "The values leave out spin–orbit coupling.", "The remaining notes are on the crystal's structure and ground state.", "Without spin–orbit coupling, the gap in r²SCAN+rVV10 of a halide of Tl or Pb is typically about 10% too narrow.", "With spin–orbit coupling a gap in r²SCAN+rVV10 is usually too narrow, so it needn't be nearer the real one than the gap without."], "structure": {"cell": {"a": 4.174, "b": 19.068, "c": 13.166}, "sites": [["Na", "4a", 0, 0.0713, 0], ["Na", "4a", 0, 0.1087, 0.3201], ["Li", "4a", 0, 0.4338, 0.225], ["Pb", "4a", 0, 0.2122, 0.6084], ["Br", "4a", 0, 0.0537, 0.6245], ["Br", "4a", 0, 0.3038, 0.27], ["Br", "4a", 0, 0.3037, 0.9443], ["Br", "4a", 0, 0.3705, 0.6404], ["Br", "4a", 0, 0.4996, 0.3823]], "relaxed_in": "r²SCAN+rVV10", "starting_structure": "a calculated one from the Alexandria database"}, "values": {"mean_charges_e": {"Na": 0.89, "Li": 0.89, "Pb": 1.18, "Br": -0.77}, "charges_of_unlike_sites_e": {"Br1": -0.8, "Br2": -0.69, "Br3": -0.69, "Br4": -0.79, "Br5": -0.88}, "mean_basin_volumes_Å3": {"Na": 10.6, "Li": 3.7, "Pb": 25.1, "Br": 41.7}}, "ground_state": {"method": "r²SCAN+rVV10", "program": "our DFT code", "energy_above_hull_meV_per_atom": 60, "magnetic_order": "none"}, "run_times": {"this_property": ["Our DFT code, r²SCAN+rVV10 single point with Bader charges (18 atoms, 80 k-points): 17 s on 16 vCPUs (Intel Xeon)."]}}